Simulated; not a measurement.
{"material": "amorphous Hf₀.₅Sr₀.₅O₁.₂₉N₀.₁₄ on GaN", "family": "amorphous insulators on GaN and silicon carbide", "design": {"channel": "GaN", "host": "Hf", "guest": "Sr", "share": 0.5, "nitrogen": 0.1}, "what": "one cell of amorphous Hf₀.₅Sr₀.₅O₁.₂₉N₀.₁₄", "formula": "Hf21Sr21N6O54", "method": "Quenched from the melt with the learned potential PET-MAD, which also gave the vibrations, and relaxed with its cell in r²SCAN (our DFT code). The gap with vibrations is from one snapshot, so its difference from the gap at rest is noisy. A gap is at Γ. It passes over one filled level for every 20 anions, and up to as many empty ones that are spread over fewer than ten atoms. The optical permittivity is from r²SCAN in VASP.", "check_against_measurements": {"summary": "Barriers for holes were compared with 18 photoemission values from three groups, mostly of simple oxides on GaN. A change of insulator within one group's values was 0.63 eV off, against 1.03 eV for predicting no change, but among the metal oxides alone it was hardly better than predicting no change. Barriers for electrons failed the same check (1.6 eV off, no better than no change), and oxynitrides, the interface's own dipole and the other properties are unchecked.", "properties": {"barrier for holes": {"bar": "missed, with an error in a change of 0.63 eV, where 0.5 was allowed and predicting no change gives 1.03", "least_change_taken_as_resolved": "0.65 eV"}}, "failed": {"barrier for electrons": "an error in a change of 1.63 eV, against a bar of 0.50 and 1.60 for predicting no change"}}, "known_limit": "Against 12 measured cases on GaN and SiC, ten of this method's conduction edges were within about 0.8 eV, as often high as low. MgO's was about 3 eV too low, and that of an oxide of Al and Ti 1.5 eV too high. So a change in the barrier for electrons between insulators was no better than predicting none.", "caveats": ["By our own rule, a cell is partly crystallised if its cations' strongest Bragg peak is over half a perfect crystal's. Glassy ones have 0.15 to 0.4 of it, and some lie between.", "The hybrid's gaps of these glasses can miss those of real films by about 2 eV either way. Silica's is 9.9 eV against a measured 8.9 (Afanas'ev and Stesmans, 2000), and MgO's barriers on GaN are 2.3 eV for holes and 0.1 for electrons, against a measured 1.2 and 2.8 (Supardan and colleagues, 2019)."], "quench_ps": 13.8, "partly_crystallised": false, "density_g_cm3": 6.335, "optical_permittivity_zz": 3.497, "gap_ev": {"r2scan": 3.42, "hse06": 4.312, "dielectric_dependent_pbe0": 5.346, "dielectric_dependent_pbe0_with_vibrations": 5.22}, "cations": {"Hf": {"anions_around": 5.429, "median_bond_angstrom": 2.079}, "Sr": {"anions_around": 6.0, "median_bond_angstrom": 2.549}}, "largest_force_left_ev_angstrom": 0.038, "structure_from_learned_potential": {"lattice_angstrom": [[11.985, 0.0, 0.0], [0.0, 11.985, 0.0], [0.0, 0.0, 11.985]], "sites_fractional": [["O", 0.3211, 0.9651, 0.7735], ["Hf", 0.4886, 0.3748, 0.653], ["Hf", 0.1689, 0.9694, 0.7297], ["O", 0.3051, 0.7308, 0.3546], ["Hf", 0.8252, 0.8293, 0.0173], ["O", 0.1897, 0.5886, 0.6631], ["O", 0.9649, 0.1367, 0.2545], ["Hf", 0.9244, 0.0995, 0.8577], ["O", 0.5286, 0.7335, 0.7599], ["O", 0.9357, 0.7051, 0.6833], ["Hf", 0.2497, 0.4532, 0.566], ["O", 0.5674, 0.2278, 0.6741], ["O", 0.7866, 0.4527, 0.9257], ["O", 0.5584, 0.9826, 0.7552], ["Sr", 0.0737, 0.3117, 0.359], ["Hf", 0.1594, 0.459, 0.0837], ["O", 0.3322, 0.7773, 0.1059], ["N", 0.1846, 0.0692, 0.5749], ["Hf", 0.0421, 0.9676, 0.2237], ["O", 0.0638, 0.7601, 0.4788], ["O", 0.5553, 0.2049, 0.9413], ["Hf", 0.8889, 0.8667, 0.7385], ["O", 0.5149, 0.4065, 0.3766], ["Sr", 0.1421, 0.7885, 0.9987], ["N", 0.1023, 0.0945, 0.8297], ["O", 0.6494, 0.4416, 0.642], ["O", 0.4216, 0.9492, 0.2443], ["O", 0.4605, 0.3991, 0.8091], ["O", 0.0994, 0.3956, 0.5377], ["O", 0.8394, 0.3073, 0.1219], ["Sr", 0.4525, 0.6058, 0.415], ["Sr", 0.9001, 0.564, 0.157], ["Sr", 0.6492, 0.566, 0.0303], ["N", 0.3136, 0.4628, 0.172], ["O", 0.3252, 0.1369, 0.9832], ["O", 0.1896, 0.3128, 0.0116], ["O", 0.1158, 0.8166, 0.2065], ["Sr", 0.9278, 0.6018, 0.8596], ["O", 0.7825, 0.7542, 0.8589], ["Hf", 0.9042, 0.3401, 0.9683], ["Sr", 0.4194, 0.8896, 0.6242], ["O", 0.2786, 0.4814, 0.4068], ["O", 0.9901, 0.1831, 0.0151], ["O", 0.4507, 0.2654, 0.1931], ["O", 0.2772, 0.2342, 0.3595], ["Sr", 0.424, 0.133, 0.7984], ["Hf", 0.8578, 0.1394, 0.1198], ["O", 0.2187, 0.5964, 0.0094], ["Sr", 0.3753, 0.5959, 0.7994], ["Sr", 0.3249, 0.111, 0.1928], ["Hf", 0.632, 0.8502, 0.8145], ["O", 0.7586, 0.0087, 0.4569], ["Sr", 0.4031, 0.3311, 0.0001], ["Sr", 0.5898, 0.0178, 0.3467], ["N", 0.3283, 0.2995, 0.6056], ["Hf", 0.3143, 0.1586, 0.5098], ["O", 0.9496, 0.2109, 0.4957], ["O", 0.5145, 0.6403, 0.2043], ["Sr", 0.0577, 0.2389, 0.6547], ["Sr", 0.8492, 0.8232, 0.4558], ["O", 0.0092, 0.463, 0.9903], ["N", 0.6546, 0.9101, 0.9747], ["O", 0.7125, 0.5073, 0.2193], ["O", 0.7361, 0.8517, 0.6693], ["Sr", 0.1269, 0.6313, 0.3431], ["Hf", 0.8645, 0.1203, 0.3985], ["O", 0.1952, 0.9764, 0.3348], ["O", 0.4118, 0.5265, 0.6063], ["Hf", 0.1017, 0.7287, 0.6412], ["O", 0.0128, 0.9119, 0.6283], ["Hf", 0.1621, 0.1477, 0.9801], ["Hf", 0.3744, 0.3671, 0.3025], ["Sr", 0.5465, 0.8312, 0.1369], ["Hf", 0.1188, 0.9341, 0.4844], ["Hf", 0.6971, 0.6665, 0.292], ["Hf", 0.3755, 0.6096, 0.1106], ["O", 0.1204, 0.8106, 0.7934], ["O", 0.147, 0.0357, 0.1087], ["O", 0.4471, 0.0603, 0.5064], ["Sr", 0.6792, 0.0698, 0.6269], ["Hf", 0.2866, 0.8496, 0.2524], ["O", 0.6897, 0.1031, 0.1584], ["O", 0.9004, 0.9572, 0.127], ["Sr", 0.648, 0.3122, 0.2099], ["O", 0.9782, 0.9651, 0.3853], ["N", 0.7871, 0.1444, 0.9536], ["O", 0.647, 0.8255, 0.3168], ["O", 0.0687, 0.4722, 0.2232], ["Hf", 0.6439, 0.0804, 0.9986], ["O", 0.6566, 0.6197, 0.4503], ["O", 0.744, 0.2283, 0.3622], ["O", 0.9182, 0.2727, 0.8121], ["O", 0.9187, 0.9274, 0.8948], ["Sr", 0.6852, 0.3105, 0.8128], ["O", 0.8589, 0.6733, 0.3208], ["O", 0.8555, 0.0432, 0.7202], ["Sr", 0.7056, 0.4153, 0.4503], ["Sr", 0.6764, 0.6371, 0.6474], ["O", 0.7348, 0.7244, 0.1146], ["O", 0.9501, 0.7177, 0.0192], ["O", 0.4594, 0.5632, 0.9817], ["O", 0.2241, 0.845, 0.5941]]}, "structure_after_r2scan": {"lattice_angstrom": [[11.958, 0.105, 0.074], [0.105, 11.672, 0.221], [0.074, 0.221, 12.281]], "sites_fractional": [["O", 0.3133, 0.9572, 0.771], ["Hf", 0.4902, 0.374, 0.6482], ["Hf", 0.1632, 0.9712, 0.7242], ["O", 0.3099, 0.7397, 0.3565], ["Hf", 0.8283, 0.8321, 0.0186], ["O", 0.1858, 0.5788, 0.6696], ["O", 0.9582, 0.1365, 0.2533], ["Hf", 0.9258, 0.105, 0.8603], ["O", 0.5414, 0.7231, 0.7649], ["O", 0.9294, 0.6988, 0.6767], ["Hf", 0.2514, 0.4536, 0.5637], ["O", 0.5703, 0.2235, 0.676], ["O", 0.7827, 0.4632, 0.9233], ["O", 0.5553, 0.9745, 0.7501], ["Sr", 0.0719, 0.3094, 0.3588], ["Hf", 0.1586, 0.4591, 0.0878], ["O", 0.3296, 0.7831, 0.1046], ["N", 0.1755, 0.0728, 0.5701], ["Hf", 0.0391, 0.9634, 0.2268], ["O", 0.0709, 0.7529, 0.4804], ["O", 0.5513, 0.2043, 0.9354], ["Hf", 0.8993, 0.8698, 0.7447], ["O", 0.5174, 0.4066, 0.3746], ["Sr", 0.1405, 0.8009, 0.0004], ["N", 0.1034, 0.0971, 0.828], ["O", 0.6506, 0.4391, 0.6372], ["O", 0.4181, 0.9594, 0.2385], ["O", 0.4562, 0.3946, 0.8004], ["O", 0.1025, 0.394, 0.5298], ["O", 0.8329, 0.3118, 0.119], ["Sr", 0.4638, 0.6125, 0.4106], ["Sr", 0.9023, 0.5629, 0.1579], ["Sr", 0.6493, 0.5714, 0.0393], ["N", 0.3078, 0.4703, 0.1761], ["O", 0.3241, 0.1327, 0.9765], ["O", 0.1931, 0.3036, 0.0353], ["O", 0.1161, 0.8112, 0.2107], ["Sr", 0.9437, 0.6076, 0.8647], ["O", 0.7939, 0.7562, 0.8658], ["Hf", 0.8973, 0.3439, 0.967], ["Sr", 0.4215, 0.8792, 0.6307], ["O", 0.2847, 0.4883, 0.4079], ["O", 0.9885, 0.183, 0.0129], ["O", 0.4495, 0.2717, 0.193], ["O", 0.2773, 0.2368, 0.3595], ["Sr", 0.4234, 0.1281, 0.7969], ["Hf", 0.8547, 0.139, 0.1192], ["O", 0.2175, 0.598, 0.0042], ["Sr", 0.3807, 0.5904, 0.7977], ["Sr", 0.3149, 0.1243, 0.1896], ["Hf", 0.6378, 0.8455, 0.8163], ["O", 0.7581, 0.9982, 0.4597], ["Sr", 0.4042, 0.332, 0.9966], ["Sr", 0.5856, 0.0204, 0.3495], ["N", 0.3338, 0.2974, 0.6002], ["Hf", 0.3117, 0.1588, 0.5083], ["O", 0.9233, 0.2253, 0.4873], ["O", 0.5104, 0.636, 0.1903], ["Sr", 0.0351, 0.2398, 0.6454], ["Sr", 0.8604, 0.8129, 0.4735], ["O", 0.009, 0.4594, 0.9957], ["N", 0.6564, 0.9094, 0.9725], ["O", 0.7199, 0.5094, 0.2377], ["O", 0.7447, 0.8555, 0.679], ["Sr", 0.1307, 0.6304, 0.3392], ["Hf", 0.8581, 0.1156, 0.396], ["O", 0.1907, 0.9804, 0.3309], ["O", 0.4099, 0.5304, 0.6009], ["Hf", 0.0977, 0.7223, 0.6403], ["O", 0.0086, 0.9107, 0.6176], ["Hf", 0.1616, 0.1432, 0.9787], ["Hf", 0.3749, 0.3732, 0.3041], ["Sr", 0.5457, 0.8356, 0.14], ["Hf", 0.1211, 0.9316, 0.4825], ["Hf", 0.7138, 0.6724, 0.2977], ["Hf", 0.3741, 0.6112, 0.1014], ["O", 0.0908, 0.8112, 0.7894], ["O", 0.1467, 0.0258, 0.1054], ["O", 0.4407, 0.0526, 0.5073], ["Sr", 0.6857, 0.0656, 0.6278], ["Hf", 0.2865, 0.8552, 0.2481], ["O", 0.6873, 0.1006, 0.1548], ["O", 0.9016, 0.9555, 0.1276], ["Sr", 0.6441, 0.317, 0.2125], ["O", 0.9784, 0.9617, 0.387], ["N", 0.7865, 0.1507, 0.9556], ["O", 0.6317, 0.822, 0.3161], ["O", 0.0681, 0.4705, 0.2251], ["Hf", 0.6436, 0.082, 0.9997], ["O", 0.6765, 0.6222, 0.4556], ["O", 0.7277, 0.2131, 0.357], ["O", 0.915, 0.2835, 0.812], ["O", 0.9221, 0.9318, 0.8992], ["Sr", 0.6827, 0.3148, 0.8117], ["O", 0.8739, 0.6842, 0.3201], ["O", 0.8664, 0.0504, 0.722], ["Sr", 0.7109, 0.408, 0.4491], ["Sr", 0.6985, 0.632, 0.6516], ["O", 0.7403, 0.7268, 0.1225], ["O", 0.9555, 0.7179, 0.0245], ["O", 0.4617, 0.5511, 0.9801], ["O", 0.2218, 0.8409, 0.6007]]}, "run_times": ["r²SCAN and HSE06 on the channel's crystal in our DFT code (4 atoms): 11 s on 16 vCPUs (Intel Xeon).", "melt, quench and vibrations of the glass with PET-MAD, 6 runs (102 atoms): 2,044 to 2,172 s each on 4 vCPUs (AMD EPYC).", "r²SCAN relaxation of the glass in our DFT code, 6 runs (102 atoms): 205 to 390 s each on 16 vCPUs (AMD EPYC, Intel Xeon).", "levels of the glass in our DFT code, once with HSE06 and twice with dielectric-dependent PBE0, 6 runs (102 atoms): 421 to 715 s each on 16 vCPUs (AMD EPYC).", "melt and quench of the insulator on the channel with PET-MAD, 10 runs (283 atoms): 630 to 1,562 s each on 16 vCPUs (AMD EPYC).", "r²SCAN relaxation of the stack in our DFT code, 10 runs (373 atoms): 557 to 1,647 s each on 16 vCPUs (Intel Xeon)."]}